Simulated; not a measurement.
{"formula": "C13H9N5O5Zn", "space_group": "C2/c", "property": "effective masses", "method": {"name": "r²SCAN+rVV10 without spin–orbit coupling or phonons, as the bare bands' conductivity masses, averaged over each edge's carriers at 300 K", "program": "The DFT code and BoltzTraP2 26.3.1"}, "notes": ["A carrier's mass is the harmonic mean over directions.", "The distance to the next band is the least at one k-point, among the states within 0.1 eV of the edge.", "Values are capped at 50 mₑ. A heavier mass is only rough, and the interpolation's noise can make it far too light.", "Coordinates of k are in the reciprocal axes of the conventional cell.", "The remaining notes are on the crystal's structure and ground state.", "The gap in r²SCAN+rVV10 is typically 20 to 30% too narrow, by our tests."], "caution": "Some of these results are doubtful; see the notes after them.", "structure": {"cell": {"a": 12.258, "b": 13.671, "c": 7.482, "beta": 94.46}, "sites": [["Zn", "4a", 0, 0, 0], ["C", "4e", 0, 0.1753, 0.25], ["C", "4e", 0, 0.2854, 0.25], ["C", "4e", 0, 0.4886, 0.25], ["C", "8f", 0.0812, 0.3355, 0.1676], ["C", "8f", 0.0838, 0.4372, 0.1765], ["C", "8f", 0.178, 0.4104, 0.5867], ["C", "8f", 0.2204, 0.1079, 0.466], ["C", "8f", 0.2289, 0.0483, 0.9234], ["O", "4e", 0, 0.9113, 0.25], ["O", "8f", 0.0398, 0.134, 0.1199], ["O", "8f", 0.0881, 0.227, 0.7497], ["N", "4e", 0, 0.817, 0.25], ["N", "8f", 0.1632, 0.0215, 0.4715], ["N", "8f", 0.1726, 0.4896, 0.113], ["H", "4e", 0, 0.5677, 0.25], ["H", "8f", 0.1109, 0.3618, 0.6058], ["H", "8f", 0.1416, 0.2941, 0.1015], ["H", "8f", 0.1849, 0.1761, 0.5038], ["H", "8f", 0.2059, 0.1239, 0.9042]], "relaxed_in": "r²SCAN+rVV10", "starting_structure": "a measured one from the Crystallography Open Database"}, "values": {"electron_mass_mₑ": 8.0, "electron_masses_by_direction_mₑ": {"at 2° from c": 3.1, "along b": 28, "at 2° from the normal to the bc plane": "over 50"}, "electron_density_of_states_mass_mₑ": 7.9, "effective_density_of_conduction_states_at_300_K_per_cm3": 5.6e+20, "conduction_bottom_at": "Γ", "distance_to_the_next_conduction_band_eV": 0.03, "hole_mass_mₑ": 7.9, "hole_masses_by_direction_mₑ": {"at 26° from the normal to the ab plane": 5.6, "at 5° from [10−1]": 7.8, "along b": 13}, "hole_density_of_states_mass_mₑ": 8.5, "effective_density_of_valence_states_at_300_K_per_cm3": 6.2e+20, "valence_top_at": "near k = (0.2, 0, −0.33)", "distance_to_the_next_valence_band_eV": 0.0}, "ground_state": {"method": "r²SCAN+rVV10", "program": "dft", "energy_above_hull_meV_per_atom": 321, "magnetic_order": "none"}, "notes_on_the_results": {"notes": ["Electrons, whose edge lies at Γ: 3.09 mₑ at 2° from c, 28.3 along b and 61 at 2° from the normal to the bc plane, with a harmonic mean of 8.00. Their density-of-states mass, with all bands and valleys, is 7.91 mₑ. At the edge's own wavevector, the next band lies 0.21 eV higher. Among the states within 0.1 eV of the edge, that vertical distance falls to about 0.03 eV."], "on_the_method": {"known_error": "We have no test on bands as narrow as its electrons' and holes', whose masses depend strongly on the functional, and whose real carriers often hop as small polarons."}}, "run_times": {"this_property": ["r²SCAN+rVV10 single point with band energies, 6 runs (66 atoms, 16 k-points): from 10 s (bands at 2 k-points) to 70 s (bands at 320 k-points) on 16 vCPUs (AMD EPYC), summing to 4.3 min.", "BoltzTraP2, band interpolation and Boltzmann transport (66 atoms, 14 bands, 328 irreducible k-points): 4 s on 4 vCPUs (AMD EPYC).", "Together these used 70 vCPU-minutes."]}}